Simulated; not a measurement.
{"step": "CoH(PF3)4* → Co(PF3)4* + H*", "covered_by": "CH3*, 6 in the cell, or 4.0 a nm²", "face": "CoSi₂(111)", "about": "Part of a network of reactions for the thermal atomic layer deposition of CoSi2 on itself. The slab was cut from the crystal at rev-vdW-DF2's lattice (a = 5.349 Å), and is 10.7 Å thick, with its lowest 50% of atoms held and Si outermost. In rev-vdW-DF2 it had the lowest surface energy of 18 endings of 9 low-index faces that aren't polar, each in its smallest cell, at chemical potentials midway between those of the film's equilibria with its two neighbouring solids. In rev-vdW-DF2's tests of this slab with Cl, CO and an adatom, a finer k-mesh than the energies' moved an energy of adsorption by up to 0.02 eV (1.6%), a wider cell (where the site was the same) by 0.01 eV (1.2%), and more held layers by 0.09 eV (7.5%), where the percentages are of those energies' mean size.", "method": "Plane-wave PAW DFT in our DFT code. rev-vdW-DF2 made the structures and vibrations, from starts that learned potentials proposed, and r²SCAN+rVV10, optB88-vdW and RPBE are single points on those structures. optB88-vdW is close kin to rev-vdW-DF2, so their agreement shows little. RPBE has no dispersion, so it binds large fragments too weakly, to the slab and to each other. A star marks what is adsorbed. Energies are electronic, with no zero-point energy unless they say so. PET-MAD ran with D3 dispersion. The slab is Co48Si96, with its lowest 72 atoms held, in a cell of 1.49 nm² by 30 Å, with a dipole correction. Its k-mesh is 2×2 shifted for structures and 3×3 shifted for energies, which are extrapolated from a Gaussian smearing of 0.2 eV. Each energy had a search for lower electronic states. rev-vdW-DF2's also tested for a magnet, and the other methods have spin only where it found one. In a bond or a structure the slab's atoms are marked (s) and the layer's (l), and z is from the slab's highest atom under the layer alone. Atoms count as bonded within 1.22 times the sum of their covalent radii plus 0.1 Å, and hollows of different stacking aren't told apart. Wavenumbers are with the slab held still, so by the reduced mass the stretch of a bond to one of its atoms is too low, by up to about half where that atom is much the lighter. The layer is held still too, so the stretch of a heavy atom's bond to one of its light atoms can be several times too low. The layer's copies are spectators, and whatever the equation names is added to them. Every structure has that same count, which stay whole on the slab but are arranged anew, and its energy is taken against the layer alone, as its own search arranged it, which needn't be the lowest way. What is added can squeeze the spectators into the rest of a small cell, which can cost more than on a wide face at this coverage. Only a metal atom that is added, bare or in a complex, may bond to spectators, and not if one of its ligands is their like. Any other bond to one counts as another species, and so as another step. Whether such a layer would form, or last at a process's temperature, isn't tested here. Each reactant and product is at its lowest found, in a cell of its own with the whole layer. But CoH(PF3)4* was sought by landing the free molecule, so a lower form may lie behind a barrier. A path may pass through such a form, and the values still count from the given one.", "the_layer_alone_in_rev-vdW-DF2": {"copies_by_their_bonds": {"C to 1 Si": 6}}, "search": "The learned potential PET-MAD began 18 scans and 40 guesses with the bonds half made, tried tops in 64 further arrangements of the spectators, and refined the lowest. DFT tried 2 of its lowest paths, and a lower one may exist. Moves between sites, of the spectators too, are taken to be faster than the step.", "known_errors": ["Against 15 barriers of small molecules on Ru, Rh, Ir and NiAl, derived from measurements (three are those of functionals that match molecular beams, one of them RPBE), the mean absolute error was 0.41 eV (46% of the mean size) in rev-vdW-DF2, 0.50 (55%) in r²SCAN+rVV10, 0.35 (39%) in optB88-vdW and 0.16 (18%) in RPBE. On average rev-vdW-DF2 put the 7 from the gas 0.56 eV (77%) too low, the 5 splittings on the surface 0.29 eV (31%) too low and the 3 recombinations 0.28 eV (22%) too high. In rev-vdW-DF2, 29 differences between them of over 0.2 eV (0.87 on average) were 58% off, and 86% had the right sign. So rev-vdW-DF2 missed our pass mark (0.2 eV and 25%, with differences under 50% off and 85% right in sign). RPBE met it. Trends between faces are barely tested. No measured case had a halogen, a precursor or a large ligand, or was on Mo or a silicide.", "In all 26 whole reactions that were checked against tabulated enthalpies (of metal halides, carbonyls and RuO₄), all four methods put the way from the gaseous precursor to the film too far uphill, by a mean 1.6 to 1.9 eV a molecule (47% to 57% of the mean size). Their spread doesn't show this error, and how it's shared among the steps is unknown.", "That check is of clean faces. Among spectators only two values were checked, water's binding among O on Ru and CO's barrier to burning among O on Rh (with 0.44 of a layer, against the measured 0.5), and the mean absolute error was 0.18 eV (20% of the mean size) in rev-vdW-DF2, 0.33 (37%) in r²SCAN+rVV10, 0.18 (21%) in optB88-vdW and 0.27 (30%) in RPBE. These are too few for a pass.", "A lower arrangement may exist. A fragment that is no step's reactant has seldom had such a start.", "Of 161 random states and tops on covered faces, a search twice as long from another seed found one lower by over 0.1 eV for 29 (18%), by 1.12 eV at most, and only a higher one for 25. It found one for 1 of the 2 that had none.", "In 14 random cases with no spin in the narrower cells, VASP's r²SCAN+rVV10 gave the saddles' heights over their two ends within 0.008 eV of this program's on average (1.0% of their mean size), and 0.04 eV at worst."], "outcome": "The top is a saddle that was converged on DFT's forces, with a negative curvature along its mode. DFT relaxations from its two sides gave the structures before and after it. Those could stop at 0.05 eV/Å, so either may be a shelf and no true minimum.", "top_above_the_reactants_eV": {"covered": {"rev-vdW-DF2": 0.34, "r²SCAN+rVV10": 0.51, "optB88-vdW": 0.28, "RPBE": 0.58, "range": "0.30 eV, 70% of their mean size (0.23 eV without RPBE)"}, "clean": {"rev-vdW-DF2": 0.88, "r²SCAN+rVV10": 0.97, "optB88-vdW": 0.88, "RPBE": 1.32}}, "top_above_the_free_molecule_eV": {"covered": {"rev-vdW-DF2": -0.13, "r²SCAN+rVV10": 0.07, "optB88-vdW": -0.55, "RPBE": 1.29, "range": "1.84 eV, 361% of their mean size (0.62 eV without RPBE)", "signs": "differ"}, "clean": {"rev-vdW-DF2": 0.33, "r²SCAN+rVV10": 0.36, "optB88-vdW": 0.13, "RPBE": 1.59}}, "rise_of_the_top_from_the_clean_face_eV": {"rev-vdW-DF2": -0.46, "r²SCAN+rVV10": -0.29, "optB88-vdW": -0.69, "RPBE": -0.3, "range": "0.40 eV, 92% of their mean size (0.40 eV without RPBE)", "signs": "agree"}, "rates": {"about": "By transition-state theory, at kT/h over the highest in free energy of the top and the two sides, with no tunnelling, diffusion or count of equivalent paths. Where two fragments meet, a constant is per site, and is to be multiplied by both coverages. The adsorbate's atoms vibrate harmonically on a rigid slab, with imaginary modes and those under 50 cm⁻¹ raised to that, which understates the entropy of what is loosely bound. They leave out the layer's own vibrations and the entropy of its arrangements. The products apart have no energy here, so no rise to them is counted.", "°C": [200, 300, 400], "forward": {"rev-vdW-DF2_zero_point_change_to_the_top_eV": -0.1, "rev-vdW-DF2_prefactor_over_the_top_at_300_°C_per_s": "1.5e+12", "log10_rate_constant_per_s": {"rev-vdW-DF2": [9.5, 10.0, 10.4], "r²SCAN+rVV10": [7.7, 8.6, 9.1], "optB88-vdW": [10.1, 10.5, 10.8], "RPBE": [6.9, 7.9, 8.6], "range": [3.2, 2.6, 2.2], "range_without_RPBE": [2.4, 1.9, 1.7]}}, "from_the_gas": {"about": "Of an ideal gas that is trapped at every collision, and then either leaves or takes this step, on 15 sites a nm². It assumes a free way to where the path begins, which may be a ready hole in the layer, so the real chance may be orders of magnitude lower.", "collisions_per_site_and_s_at_10_Pa": [4000.0, 3600.0, 3300.0], "log10_chance_per_collision_if_the_way_in_is_free": {"rev-vdW-DF2": [-3.7, -3.9, -4.0], "r²SCAN+rVV10": [-5.8, -5.6, -5.5], "optB88-vdW": [-0.1, -0.4, -0.9], "RPBE": [-18.8, -16.3, -14.6], "range": [18.7, 15.9, 13.7], "range_without_RPBE": [5.7, 5.2, 4.6]}}}, "in_rev-vdW-DF2": {"apart": {"CoH(PF3)4*": "it lies clear of the slab"}, "along_the_path": {"before": {"eV_against_the_top_on_the_structures_mesh": -0.3, "parting_Co1–H18_Å": 1.51, "bonded": "it lies clear of the slab"}, "top": {"eV_against_the_top_on_the_structures_mesh": 0.0, "parting_Co1–H18_Å": 2.31, "bonded": "H to 1 Si"}, "after": {"eV_against_the_top_on_the_structures_mesh": 0.0, "parting_Co1–H18_Å": 2.54, "bonded": "H to 1 Si"}}, "at_the_top": {"bonds_to_the_slab_Å": {"H18–Si(s)": [1.63]}, "own_bonds_Å": {"Co1–P3": 2.06, "F2–P3": 1.6, "P3–F4": 1.6, "P3–F5": 1.59, "Co1–P7": 2.05, "F6–P7": 1.6, "P7–F8": 1.6, "P7–F9": 1.59, "Co1–P11": 2.06, "F10–P11": 1.6, "P11–F12": 1.61, "P11–F13": 1.59, "Co1–P15": 2.07, "F14–P15": 1.58, "P15–F16": 1.58, "P15–F17": 1.58}, "bader_charge_e": -1.02, "bader_charges_e": {"Co1": -0.03, "F2": -0.81, "P3": 2.25, "F4": -0.82, "F5": -0.8, "F6": -0.81, "P7": 2.26, "F8": -0.82, "F9": -0.8, "F10": -0.81, "P11": 2.24, "F12": -0.82, "F13": -0.8, "F14": -0.79, "P15": 2.37, "F16": -0.79, "F17": -0.79}, "work_function_eV": {"the_layer_alone": 4.39, "with_it": 5.46}, "wavenumbers_cm-1": "2 15 21 24 26 30 33 36 40 54 58 61 69 74 80 169 176 180 206 211 215 217 218 220 318 337 340 342 345 346 357 359 371 390 391 491 495 496 497 572 594 737 739 742 758 763 769 785 787 789 824 830 841 1126", "to_the_nearest_spectators_Å": ["F12–H(l) 2.37", "F6–H(l) 2.39", "F10–H(l) 2.56"], "structure_Å": "Co1 0.00 0.00 4.05; F2 -2.16 2.26 3.13; P3 -1.87 0.79 3.69; F4 -2.86 0.05 2.68; F5 -2.91 0.89 4.89; F6 -1.20 -2.75 2.99; P7 0.04 -2.01 3.68; F8 1.16 -2.67 2.74; F9 0.21 -3.05 4.87; F10 3.01 -0.07 3.08; P11 1.86 0.84 3.73; F12 2.15 2.12 2.81; F13 2.71 1.34 4.97; F14 -1.19 -0.69 6.91; P15 -0.02 0.03 6.13; F16 1.19 -0.60 6.93; F17 -0.08 1.41 6.90; H18 -0.04 0.21 1.76; Si(s) -0.04 0.28 0.13; H(l) 0.07 3.14 2.31; H(l) -2.44 -4.66 2.27; H(l) 5.43 0.30 2.31"}}, "notes": ["In RPBE the reactant lies above the free molecule at this structure, so barriers and rates from that state mean little there."], "doubts": ["Some of these results are doubtful; see the notes after them."], "notes_on_the_results": {"doubts": ["On a rigid slab the saddle has no imaginary mode, so its lowest one is left out of the rates."]}, "run_times": ["a search for a fragment's layers with the learned potential PET-MAD (224 atoms): 6,232 s on 16 vCPUs (AMD EPYC).", "anneals by molecular dynamics, and relaxations with a learned potential, and not DFT (168 atoms): 100 s on one shared H100.", "relaxations with a learned potential, and not DFT (168 atoms): 1 s on one shared H100.", "rev-vdW-DF2 relaxation of a slab in our DFT code, 5 runs (168 atoms): 196 to 982 s each on 16 vCPUs (AMD EPYC, Intel Xeon).", "rev-vdW-DF2 single point on a slab in our DFT code, with a search for lower electronic states, 4 runs (168 to 186 atoms): 64 to 937 s each on 16 vCPUs (AMD EPYC, Intel Xeon).", "a search for a fragment's poses with the learned potential PET-MAD (162 atoms): 2,260 s on 16 vCPUs (Intel Xeon).", "a search for a step's saddles with the learned potential PET-MAD, 2 runs (162 to 186 atoms): 1,853 to 2,681 s each on 16 vCPUs (AMD EPYC, Intel Xeon).", "a search for a fragment's poses among spectators with the learned potential PET-MAD (186 atoms): 1,836 s on 16 vCPUs (Intel Xeon).", "rev-vdW-DF2 search for a saddle and its ends in our DFT code, with the learned potential PET-MAD choosing the steps (186 atoms): 3,277 s on 16 vCPUs (Intel Xeon).", "r²SCAN+rVV10 single point on a slab in our DFT code, with a search for lower electronic states, 2 runs (168 to 186 atoms): 525 to 794 s each on 16 vCPUs (Intel Xeon).", "optB88-vdW single point on a slab in our DFT code, with a search for lower electronic states, 2 runs (168 to 186 atoms): 92 to 106 s each on 16 vCPUs (AMD EPYC).", "RPBE single point on a slab in our DFT code, with a search for lower electronic states, 2 runs (168 to 186 atoms): 68 to 70 s each on 16 vCPUs (AMD EPYC).", "rev-vdW-DF2 force constants of an adsorbate by finite differences in our DFT code, 3 runs (186 atoms): 988 to 3,436 s each on 16 vCPUs (AMD EPYC, Intel Xeon)."]}